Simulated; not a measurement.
{"material": "amorphous Zn₇₁Ge₁₅W₁₄ oxide", "nominal_atomic_percent": {"Ge": 6.17, "O": 58.85, "W": 5.76, "Zn": 29.22}, "how_its_cells_were_made": "The learned potential PET-MAD-S 1.6 cooled 6 melts of about 100 atoms (starting temperature 2200 to 2800 K) at 51 to 150 K/ps, with its pressure corrected to DFT's, to 45% of their starting temperature, and then to 300 K in a few ps. VASP, in r²SCAN+rVV10 without spin, then relaxed each glass's atoms and volume at 0 K. Springs kept the hot anions from pairing. So fast a quench leaves more disorder than a real glass has, and the composition may really crystallise or unmix.", "cell": "Number 4 of 6. One cell's values scatter about the glass's.", "atoms_in_the_cell": {"Ge": 6, "O": 59, "W": 6, "Zn": 29}, "structure": {"method": "A learned potential's quench, last relaxed in r²SCAN+rVV10 by our DFT code.", "cubic_cell_side_angstrom": 10.838, "positions_angstrom": {"Ge": [[4.69, 9.72, 6.33], [9.26, 6.56, 1.52], [10.63, 10.66, 6.24], [3.39, 9.26, 0.18], [2.6, 5.83, 4.79], [9.96, 5.35, 6.36]], "O": [[10.17, 1.06, 5.1], [4.02, 8.96, 4.88], [1.23, 4.81, 9.3], [0.83, 9.51, 5.22], [6.82, 3.69, 1.64], [9.4, 5.26, 0.42], [2.37, 6.0, 6.53], [3.7, 10.21, 1.72], [4.73, 8.5, 7.55], [5.17, 1.83, 8.55], [8.69, 5.61, 7.44], [3.53, 7.68, 0.86], [5.66, 1.06, 1.03], [6.46, 4.56, 4.37], [6.03, 6.79, 10.19], [6.98, 3.76, 9.31], [3.86, 4.2, 10.21], [7.43, 0.8, 8.99], [8.73, 2.46, 7.37], [0.88, 6.9, 0.51], [0.45, 2.12, 9.82], [7.66, 2.07, 4.1], [10.15, 2.87, 2.75], [3.05, 1.58, 10.82], [6.29, 2.64, 6.49], [0.18, 4.01, 6.8], [4.33, 5.86, 4.61], [2.71, 7.2, 9.1], [7.73, 6.58, 2.47], [0.63, 0.65, 7.51], [6.32, 10.37, 6.13], [1.79, 9.73, 10.52], [7.52, 8.26, 8.13], [10.69, 6.82, 5.58], [1.5, 3.66, 0.85], [4.32, 3.09, 2.96], [10.42, 6.43, 2.92], [3.56, 3.29, 5.92], [5.77, 8.64, 2.47], [4.87, 5.71, 2.04], [4.81, 9.76, 10.12], [3.48, 0.14, 6.43], [9.26, 4.65, 4.86], [1.75, 4.44, 4.12], [2.41, 2.75, 8.34], [7.43, 10.57, 2.38], [0.72, 8.82, 2.6], [9.19, 8.26, 1.05], [9.98, 10.08, 9.91], [9.26, 8.67, 4.05], [5.35, 5.56, 7.54], [9.39, 9.63, 6.84], [2.12, 1.09, 3.62], [10.7, 7.35, 8.67], [1.96, 7.19, 3.91], [8.71, 2.15, 0.51], [5.11, 0.56, 3.78], [6.93, 7.37, 5.33], [0.31, 0.55, 1.53]], "W": [[2.38, 3.19, 10.2], [7.02, 2.34, 8.16], [5.59, 10.62, 2.28], [0.08, 8.06, 4.15], [5.6, 4.29, 2.79], [1.14, 6.57, 9.61]], "Zn": [[2.67, 10.4, 4.64], [0.85, 0.19, 9.41], [10.73, 9.54, 0.87], [7.04, 6.53, 7.3], [3.82, 6.84, 7.48], [0.11, 1.17, 3.37], [7.88, 5.97, 4.33], [5.51, 7.25, 1.08], [10.67, 2.5, 8.02], [8.83, 0.64, 10.3], [2.1, 4.14, 7.04], [5.93, 8.44, 9.16], [2.83, 2.76, 4.2], [8.96, 2.68, 5.33], [4.86, 0.91, 10.14], [8.07, 3.98, 0.1], [8.23, 2.06, 2.36], [6.44, 1.17, 5.13], [9.29, 8.73, 8.67], [10.67, 2.49, 0.86], [2.07, 7.34, 1.99], [5.27, 7.59, 4.26], [5.38, 5.16, 9.49], [5.2, 4.39, 5.97], [2.25, 0.74, 1.65], [7.9, 8.67, 2.54], [10.77, 4.53, 3.39], [7.69, 8.97, 6.23], [3.76, 1.84, 7.23]]}}, "density": {"method": "The volume that VASP's r²SCAN+rVV10 gave after the learned potential's quench.", "known_error": "It was 4% from the measured density (root mean square) in 45 oxide glasses and dense films.", "g_per_cm3": 5.71}, "thermal_conductivity": {"method": "Calculated by the harmonic theory of Allen and Feldman, in r²SCAN+rVV10 without spin, by our plane-wave PAW DFT code. That relaxed the cell's atoms again at its volume, to 0.003 eV/Å, and found its force constants by perturbation theory, at 500 eV and Γ. They were interpolated to 4×4×4 wavevectors, with the long-ranged forces of the Born charges. A mode's diffusivity sums its couplings to the others by the heat flux, and we gave that sum's delta function a Gaussian's standard deviation of 0.98 meV, which is four spacings of the lower half of the modes. The modes have Bose–Einstein statistics, and the structure is frozen at every temperature. Anharmonicity, the long free paths of sound waves, any electrons' heat and a film's interfaces are left out.", "known_error": "It usually reads low, and it failed its check on films. For about 55 bulk oxide glasses at room temperature, it gave a median 0.8 of the measured value, and 0.65 to 1.1 for eight in ten. About a quarter of those were measured as diffusivities, which we multiplied by our own heat capacities. For 19 oxide and nitride films the median was 0.8 too, but that range was 0.5 to 1.6, and it predicted the changes between one laboratory's films no better than assuming none. In–Zn and In–Ga–Zn oxides read 0.45 to 0.75, and no oxide of Hf or Zr could be checked. Other temperatures are nearly unchecked, and the cold values can be much lower still, as Si₃N₄'s was at 100 K.", "at_300_k_w_per_m_k": 0.634, "along_x_y_and_z_at_300_k_w_per_m_k": [0.617, 0.634, 0.651], "by_temperature_w_per_m_k": {"100 K": 0.398, "150 K": 0.499, "200 K": 0.562, "250 K": 0.605, "300 K": 0.634, "400 K": 0.671, "500 K": 0.691, "600 K": 0.703}}, "dielectric_response": {"method": "Perturbation theory in r²SCAN+rVV10 by our DFT code, on a shifted 2×2×2 mesh, with the ions' part from the harmonic modes at Γ. One soft mode can dominate that part in a cell.", "known_error": "These weren't themselves checked against measurements. In 356 oxide cells both constants were a median 2% above those of a method in VASP, whose static constant erred by about 25% against measured oxides. That one was 1.6 to 1.8 times too high for five of nine films with much La or Zr, and only 0.4 to 0.6 of the four highest measured constants, those of Nb₂O₅, SrTa₂O₆, LaLuO₃ and a bismuth borate.", "electronic_dielectric_constant": 3.83, "static_dielectric_constant": 12.4, "mean_born_charges_e": {"Ge": 3.29, "O": -1.94, "W": 5.24, "Zn": 2.19}}, "notes_on_the_results": {"remarks": ["1 of the 6 melts showed Bragg peaks at first, and ended amorphous only when cooled again, faster."]}, "run_times": ["r²SCAN+rVV10 relaxation, perturbation theory with a field and Allen–Feldman sums in our DFT code (100 atoms): 751 s on 16 vCPUs (AMD EPYC)."]}